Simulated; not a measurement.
{"formula": "LuPb3", "space_group": "Pm-3m", "property": "relaxed structure and formation energy", "method": {"name": "r²SCAN", "program": "our DFT code", "known_error": "On alloys and other crystals with few anions or none in our tests, it missed measured formation enthalpies by 0.05 eV per atom and volumes by 1.5% on average. Its competing phases and elements may have used one too. Put on one zero, their energies agreed within 0.13 meV per atom in nine of ten, but about one magnetic run in fifty ended in another state."}, "notes": ["A learned potential took the relaxation's first steps, and DFT finished it. No distortion of lower symmetry was looked for, except any that an order of spins or orbitals brings, so the crystal may be unstable against one.", "The hull is built from a list of measured and predicted phases of these elements, in the same method. Most of those were relaxed by a learned potential and then loosely by DFT, which in a few left the potential's cell as it was.", "Without spin–orbit coupling, which lowers free atoms of Tl, Pb, Bi and Po, the cohesive energy is too high.", "The states at the Fermi level are averaged over about 0.1 eV.", "The measured crystal that matches it was made under high pressure, and may be only metastable at normal pressure.", "The formation energy is relative to hcp Lu (ferromagnetic in r²SCAN, unlike the real metal; the moments lower it by about 25 meV per atom) and fcc Pb.", "Our list of phases has no other structure of this formula, so none was compared."], "caution": "Some of these results are doubtful; see the notes after them.", "values": {"formation_energy_eV_per_atom": -0.221, "energy_above_hull_meV_per_atom": 42, "cohesive_energy_eV_per_atom": 3.42, "band_gap_eV": 0.0, "states_at_fermi_level_per_eV_per_atom": 0.62, "unenhanced_sommerfeld_coefficient_mJ_per_K2_per_mol_of_atoms": 1.47, "density_g_per_cm3": 11.77, "volume_Å3_per_atom": 28.1, "magnetic_order": "none", "formation_energy_with_spin_orbit_eV_per_atom": -0.247, "band_gap_with_spin_orbit_eV": 0.0, "states_at_fermi_level_with_spin_orbit_per_eV_per_atom": 0.63, "dimensions_of_bonding": 3, "is_polar": false, "nearest_neighbours_Å": {"Lu–Pb": 3.41}, "neighbours": {"Lu": "12 Pb at 3.41 Å [cuboctahedron]", "Pb": "4 Lu at 3.41 Å and 8 Pb at 3.41 Å [cuboctahedron]"}, "lowest_mixture_of_other_formulas": [{"formula": "LuPb2", "space_group": "Cmcm", "share_of_atoms": 0.75, "formation_energy_eV_per_atom": -0.35, "structure_is_by_analogy": true}, {"formula": "Pb", "share_of_atoms": 0.25}], "energy_above_that_mixture_meV_per_atom": 42}, "structure": {"cell": {"a": 4.826}, "sites": [["Lu", "1a", 0, 0, 0], ["Pb", "3c", 0, 0.5, 0.5]], "relaxed_in": "r²SCAN", "before_relaxation": {"source": "a measured one from the Crystallography Open Database", "space_group": "Pm-3m", "cell": {"a": 4.786}, "sites": [["Lu", "1a", 0, 0, 0], ["Pb", "3c", 0, 0.5, 0.5]]}}, "measured": ["Measured at an unlisted temperature: a = 4.786 Å (Miller and Hall, Journal of the Less-Common Metals 32, 275, 1973; COD 1522521). That crystal was made under high pressure. The relaxed volume is 2.5% larger."], "notes_on_the_results": {"notes": ["The values with spin–orbit coupling rest on a further run, with no atom moved. All the others leave it out. In our tests on six compounds, our DFT code and VASP differed by 0.01 eV per atom on average in the coupling's effect on the formation energy. The states vary steeply with energy near the Fermi level, so their average can be far from the density at that level itself.", "In a separate calculation of its elastic constants at 0 K, a strain lowered the structure's energy, so it came out mechanically unstable. These values are for it undistorted.", "The relaxed crystal is itself among the listed phases, one from the Materials Project, and the Materials Project or the COD lists a sample in its space group.", "No lower state came from starting with parallel or opposed spins."]}, "run_times": {"relaxation_and_ground_state": ["The learned potential PET-MAD, first guess at the structure, which DFT may not use (4 atoms): 10 s on 4 vCPUs (AMD EPYC).", "Our DFT code, r²SCAN single point, 9 runs: from 5 s (4 atoms, 432 k-points, light settings) to 11 s (8 atoms, 250 k-points, spin-polarised, light settings) on 4 vCPUs (AMD EPYC), summing to 67 s.", "Our DFT code, r²SCAN relaxation, 2 runs (4 atoms, 4 steps): 7 s (500 k-points) and 14 s (2,048 k-points) on 4 vCPUs (AMD EPYC).", "Our DFT code, r²SCAN single point with band energies (4 atoms, 500 k-points, bands at 85 k-points): 8 s on 4 vCPUs (AMD EPYC).", "Our DFT code, r²SCAN single point with density of states (4 atoms, 1,372 k-points): 8 s on 4 vCPUs (AMD EPYC).", "Our DFT code, r²SCAN+SOC single point with density of states (4 atoms, 1,372 k-points): 9 s on 16 vCPUs (AMD EPYC).", "Together these used 10 vCPU-minutes."]}}